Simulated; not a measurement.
{"formula": "CsNb2PS10", "space_group": "Pc", "property": "electric field gradients and quadrupole couplings", "method": {"name": "r²SCAN+rVV10", "program": "dft", "known_error": "In our tests on 74 crystals, 83 quadrupole couplings of various elements lay typically 10% from the measured ones, and within 25% four times in five, though small ones can be far off."}, "notes": ["The gradients are for atoms at rest. Vzz is the tensor's principal value of largest size. A coupling is the size of eQVzz/h, for the isotope's tabulated quadrupole moment Q (Stone, IAEA, INDC(NDS)-0833, 2021). A site's number counts its element's sites in the structure's order.", "The remaining notes are on the crystal's structure and ground state.", "The gap in r²SCAN+rVV10 is typically 20 to 30% too narrow, by our tests."], "caution": "Some of these results are doubtful; see the notes after them.", "values": {"sites": {"Cs1": {"Vzz_1e21_V_per_m2": 5.95, "asymmetry": 0.41, "isotope": "133Cs", "quadrupole_coupling_size_MHz": 0.494, "highest_NQR_line_MHz": 0.104}, "Cs2": {"Vzz_1e21_V_per_m2": 5.47, "asymmetry": 0.28, "isotope": "133Cs", "quadrupole_coupling_size_MHz": 0.453, "highest_NQR_line_MHz": 0.096}, "Nb1": {"Vzz_1e21_V_per_m2": 4.14, "asymmetry": 0.82, "Vzz_axis": "at 85° to its shortest bond (to S)", "isotope": "93Nb", "quadrupole_coupling_size_MHz": 32.1, "highest_NQR_line_MHz": 5.04}, "Nb2": {"Vzz_1e21_V_per_m2": -4.65, "asymmetry": 0.89, "Vzz_axis": "at 78° to its shortest bond (to S)", "isotope": "93Nb", "quadrupole_coupling_size_MHz": 36.0, "highest_NQR_line_MHz": 5.6}, "Nb3": {"Vzz_1e21_V_per_m2": -4.03, "asymmetry": 0.89, "Vzz_axis": "at 49° to its shortest bond (to S)", "isotope": "93Nb", "quadrupole_coupling_size_MHz": 31.2, "highest_NQR_line_MHz": 4.84}, "Nb4": {"Vzz_1e21_V_per_m2": -4.8, "asymmetry": 0.87, "Vzz_axis": "at 34° to its shortest bond (to S)", "isotope": "93Nb", "quadrupole_coupling_size_MHz": 37.1, "highest_NQR_line_MHz": 5.79}, "P1": {"Vzz_1e21_V_per_m2": -2.71, "asymmetry": 0.79}, "P2": {"Vzz_1e21_V_per_m2": -2.66, "asymmetry": 0.82}, "S1": {"Vzz_1e21_V_per_m2": 17.0, "asymmetry": 0.29, "isotope": "33S", "quadrupole_coupling_size_MHz": 28.6, "highest_NQR_line_MHz": 14.5}, "S2": {"Vzz_1e21_V_per_m2": 21.0, "asymmetry": 0.11, "isotope": "33S", "quadrupole_coupling_size_MHz": 35.2, "highest_NQR_line_MHz": 17.6}, "S3": {"Vzz_1e21_V_per_m2": 13.1, "asymmetry": 0.11, "isotope": "33S", "quadrupole_coupling_size_MHz": 22.0, "highest_NQR_line_MHz": 11.0}, "S4": {"Vzz_1e21_V_per_m2": 20.0, "asymmetry": 0.13, "isotope": "33S", "quadrupole_coupling_size_MHz": 33.6, "highest_NQR_line_MHz": 16.9}, "S5": {"Vzz_1e21_V_per_m2": 15.8, "asymmetry": 0.76, "isotope": "33S", "quadrupole_coupling_size_MHz": 26.5, "highest_NQR_line_MHz": 14.5}, "S6": {"Vzz_1e21_V_per_m2": 16.3, "asymmetry": 0.86, "isotope": "33S", "quadrupole_coupling_size_MHz": 27.3, "highest_NQR_line_MHz": 15.3}, "S7": {"Vzz_1e21_V_per_m2": 20.9, "asymmetry": 0.35, "isotope": "33S", "quadrupole_coupling_size_MHz": 35.1, "highest_NQR_line_MHz": 17.9}, "S8": {"Vzz_1e21_V_per_m2": 20.2, "asymmetry": 0.13, "isotope": "33S", "quadrupole_coupling_size_MHz": 33.9, "highest_NQR_line_MHz": 17.0}, "S9": {"Vzz_1e21_V_per_m2": 21.0, "asymmetry": 0.25, "isotope": "33S", "quadrupole_coupling_size_MHz": 35.2, "highest_NQR_line_MHz": 17.8}, "S10": {"Vzz_1e21_V_per_m2": 19.8, "asymmetry": 0.15, "isotope": "33S", "quadrupole_coupling_size_MHz": 33.3, "highest_NQR_line_MHz": 16.7}, "S11": {"Vzz_1e21_V_per_m2": 17.2, "asymmetry": 0.29, "isotope": "33S", "quadrupole_coupling_size_MHz": 28.8, "highest_NQR_line_MHz": 14.6}, "S12": {"Vzz_1e21_V_per_m2": 20.7, "asymmetry": 0.11, "isotope": "33S", "quadrupole_coupling_size_MHz": 34.8, "highest_NQR_line_MHz": 17.4}, "S13": {"Vzz_1e21_V_per_m2": 13.2, "asymmetry": 0.11, "isotope": "33S", "quadrupole_coupling_size_MHz": 22.1, "highest_NQR_line_MHz": 11.1}, "S14": {"Vzz_1e21_V_per_m2": 20.4, "asymmetry": 0.14, "isotope": "33S", "quadrupole_coupling_size_MHz": 34.2, "highest_NQR_line_MHz": 17.2}, "S15": {"Vzz_1e21_V_per_m2": 15.8, "asymmetry": 0.78, "isotope": "33S", "quadrupole_coupling_size_MHz": 26.5, "highest_NQR_line_MHz": 14.5}, "S16": {"Vzz_1e21_V_per_m2": 16.4, "asymmetry": 0.84, "isotope": "33S", "quadrupole_coupling_size_MHz": 27.5, "highest_NQR_line_MHz": 15.3}, "S17": {"Vzz_1e21_V_per_m2": 20.9, "asymmetry": 0.35, "isotope": "33S", "quadrupole_coupling_size_MHz": 35.1, "highest_NQR_line_MHz": 17.9}, "S18": {"Vzz_1e21_V_per_m2": 20.8, "asymmetry": 0.26, "isotope": "33S", "quadrupole_coupling_size_MHz": 35.0, "highest_NQR_line_MHz": 17.7}, "S19": {"Vzz_1e21_V_per_m2": 19.8, "asymmetry": 0.15, "isotope": "33S", "quadrupole_coupling_size_MHz": 33.2, "highest_NQR_line_MHz": 16.7}, "S20": {"Vzz_1e21_V_per_m2": 20.1, "asymmetry": 0.14, "isotope": "33S", "quadrupole_coupling_size_MHz": 33.8, "highest_NQR_line_MHz": 17.0}}}, "structure": {"cell": {"a": 14.083, "b": 7.499, "c": 13.018, "beta": 97.76}, "sites": [["Cs", "2a", 0, 0.0066, 0], ["Cs", "2a", 0.4982, 0.0241, 0.7543], ["Nb", "2a", 0.2703, 0.4319, 0.1098], ["Nb", "2a", 0.2735, 0.4435, 0.4013], ["Nb", "2a", 0.7738, 0.4403, 0.872], ["Nb", "2a", 0.7777, 0.4352, 0.1635], ["P", "2a", 0.1992, 0.0944, 0.2532], ["P", "2a", 0.7013, 0.0944, 0.0091], ["S", "2a", 0.1023, 0.0953, 0.7551], ["S", "2a", 0.1401, 0.3809, 0.9565], ["S", "2a", 0.1453, 0.3544, 0.2403], ["S", "2a", 0.1484, 0.3678, 0.5172], ["S", "2a", 0.2681, 0.0866, 0.1235], ["S", "2a", 0.2937, 0.1032, 0.388], ["S", "2a", 0.301, 0.3396, 0.7563], ["S", "2a", 0.3946, 0.3498, 1.0006], ["S", "2a", 0.3969, 0.4521, 0.2743], ["S", "2a", 0.4036, 0.3911, 0.5453], ["S", "2a", 0.6038, 0.095, 0.5091], ["S", "2a", 0.6443, 0.3918, 0.7198], ["S", "2a", 0.6493, 0.3559, 0.0016], ["S", "2a", 0.6522, 0.3561, 0.2793], ["S", "2a", 0.7689, 0.0922, 0.8783], ["S", "2a", 0.7966, 0.0971, 0.1434], ["S", "2a", 0.8058, 0.3389, 0.5229], ["S", "2a", 0.9005, 0.4512, 0.036], ["S", "2a", 0.9034, 0.3709, 0.3107], ["S", "2a", 0.9028, 0.3703, 0.7659]], "relaxed_in": "r²SCAN+rVV10", "starting_structure": "a calculated one from the Materials Project"}, "ground_state": {"method": "r²SCAN+rVV10", "program": "dft", "energy_above_hull_meV_per_atom": 0, "magnetic_order": "none"}, "notes_on_the_results": {"notes": ["By Löwdin's projections, Nb1's d orbitals hold 4.04 electrons, and dxy + dx²−y² − (dxz + dyz)/2 − dz² is +0.23, with z along the axis of Vzz; Nb2's d orbitals hold 4.05 electrons, and dxy + dx²−y² − (dxz + dyz)/2 − dz² is −0.25, with z along the axis of Vzz; Nb4's d orbitals hold 4.05 electrons, and dxy + dx²−y² − (dxz + dyz)/2 − dz² is −0.26, with z along the axis of Vzz. These counts move charge from anions to cations, so they compare only between sites with like neighbours, and to about 0.03 electron. A positive imbalance makes Vzz more positive, but uneven p orbitals, which aren't counted, often outweigh it.", "Where the asymmetry is near 1, Vzz's sign and axis say little."]}, "run_times": {"this_property": ["r²SCAN+rVV10 single point with electric field gradients (56 atoms, 32 k-points): 1.8 min on 16 vCPUs (AMD EPYC).", "r²SCAN+rVV10 single point (56 atoms, 32 k-points): 93 s on 16 vCPUs (AMD EPYC).", "Together these used 54 vCPU-minutes."]}}